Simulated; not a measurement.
{"formula": "Pa6PS5", "space_group": "C2/m", "property": "relaxed structure and formation energy", "method": {"name": "r²SCAN", "program": "dft", "known_error": "On compounds of Pa to Cm in our tests, with or without rVV10, it missed over 50 measured formation enthalpies by 0.07 to 0.08 eV per atom and 147 volumes by 2.2% on average. Its competing phases and elements may have used any of our builds. Put on one zero, their energies agreed within 0.13 meV per atom in nine of ten, but about one magnetic run in fifty ended in another state."}, "notes": ["A learned potential took the relaxation's first steps, and DFT finished it. No distortion of lower symmetry was looked for, except any that an order of spins or orbitals brings, so the crystal may be unstable against one.", "The values with spin–orbit coupling rest on a further run, with no atom moved and the spins started along c. All the others leave it out. With Pa to Cm we haven't tested the coupling's effect on the formation energy against measurement, and it can differ much between functionals and between programs.", "The hull is built from a list of measured and predicted phases of these elements, in the same method. Most of those were relaxed by a learned potential and then loosely by DFT, which in a few left the potential's cell as it was.", "In our tests the cohesive energies of Th to Cm missed by up to 1 eV per atom.", "The states at the Fermi level are averaged over about 0.1 eV.", "A label such as Pa1 counts that element's sites, in the structure's order.", "Our list of phases has no other structure of this formula, so none was compared.", "Few compounds of Pa have been made, so a missing competing phase is likelier than usual.", "Protactinium has no stable isotope, so this crystal is radioactive.", "DFT can miss strong correlation in the 5f bands of protactinium, so the real states at the Fermi level may be quite different."], "caution": "Some of these results are doubtful; see the notes after them.", "values": {"formation_energy_eV_per_atom": -1.696, "energy_above_hull_meV_per_atom": 0, "cohesive_energy_eV_per_atom": 6.4, "band_gap_eV": 0.0, "states_at_fermi_level_per_eV_per_atom": 1.45, "unenhanced_sommerfeld_coefficient_mJ_per_K2_per_mol_of_atoms": 3.42, "density_g_per_cm3": 10.36, "volume_Å3_per_atom": 21.08, "magnetic_order": "ferromagnetic", "kind_of_order_is_decided_in_this_method": false, "net_moment_μB_per_formula_unit": 2.02, "formation_energy_with_spin_orbit_eV_per_atom": -1.721, "band_gap_with_spin_orbit_eV": 0.0, "dimensions_of_bonding": 3, "is_polar": false, "nearest_neighbours_Å": {"Pa–S": 2.76, "Pa–P": 2.77}, "neighbours": {"Pa1": "5 S at 2.76 Å, 1 P at 2.77 Å and 12 Pa at 3.81 to 3.99 Å [PaS₅P octahedron]", "Pa2": "5 S (3 at 2.76 and 2 at 2.77 Å), 1 P at 2.77 Å and 6 Pa at 3.81 to 3.86 Å [PaS₅P octahedron]", "P": "6 Pa at 2.77 Å", "S1": "6 Pa at 2.76 Å", "S2": "6 Pa at 2.76 Å", "S3": "6 Pa (2 at 2.76 and 4 at 2.77 Å)"}, "lowest_mixture_of_other_formulas": [{"formula": "PaS", "space_group": "Fm-3m", "share_of_atoms": 0.5, "formation_energy_eV_per_atom": -1.733, "structure_is_by_analogy": true}, {"formula": "Pa3PS2", "space_group": "Immm", "share_of_atoms": 0.5, "formation_energy_eV_per_atom": -1.655, "structure_is_from": "Alexandria"}], "energy_above_that_mixture_meV_per_atom": -2}, "structure": {"cell": {"a": 6.533, "b": 11.941, "c": 6.924, "beta": 110.52}, "sites": [["Pa", "4i", 0.2524, 0, 0.7515], ["Pa", "8j", 0.2484, 0.3332, 0.7489], ["P", "2a", 0, 0, 0], ["S", "2d", 0, 0.5, 0.5], ["S", "4g", 0, 0.3326, 0], ["S", "4h", 0, 0.1647, 0.5]], "relaxed_in": "r²SCAN", "before_relaxation": {"source": "a calculated one from the Alexandria database", "space_group": "C2/m", "cell": {"a": 6.503, "b": 12.088, "c": 6.894, "beta": 111.27}, "sites": [["Pa", "4i", 0.2523, 0, 0.751], ["Pa", "8j", 0.2482, 0.3331, 0.7487], ["P", "2a", 0, 0, 0], ["S", "2d", 0, 0.5, 0.5], ["S", "4g", 0, 0.3328, 0], ["S", "4h", 0, 0.1649, 0.5]]}}, "notes_on_the_results": {"notes": ["Through its 1 P and 5 S, each Pa shares edges with 12 Pa, and corners with 6 Pa (Pa–S/P–Pa 179 to 180°).", "The formation energy is relative to tetragonal Pa, black P (measured enthalpies usually start from red P or else from white P, which lies higher) and orthorhombic S₈.", "The relaxed crystal is itself among the listed phases, one from Alexandria.", "The magnetic order is undecided, since the lowest states are too close to rank with confidence. DFT often gives a metal weak moments that the real one lacks, so this one's may not be real.", "Its states at the Fermi level have no value with spin–orbit coupling, since the ground state and the further runs with it and without it don't all have the same net moment, which may or may not be the coupling's doing.", "The moments vanish in a run with spin–orbit coupling, so the magnetic order that is given may exist only without it."]}, "run_times": {"relaxation_and_ground_state": ["The learned potential PET-MAD, first guess at the structure, which DFT may not use (12 atoms): 14 s on 4 vCPUs (AMD EPYC).", "r²SCAN single point, 2 runs (12 atoms): 9 s (135 k-points, light settings) and 10 s (36 k-points, spin-polarised) on 4 vCPUs (AMD EPYC).", "r²SCAN single point, 29 runs: from 6 s to 2.4 min (both of those: 12 atoms, 135 k-points, spin-polarised, light settings) on 16 vCPUs, summing to 18 min.", "r²SCAN relaxation, 2 runs (12 atoms): 28 s (360 k-points, 6 steps) and 38 s (180 k-points, spin-polarised, 5 steps) on 16 vCPUs (Intel Xeon).", "r²SCAN single point with band energies (12 atoms, 360 k-points, bands at 272 k-points, spin-polarised): 1.7 min on 16 vCPUs (Intel Xeon).", "r²SCAN single point with density of states (12 atoms, 80 k-points, 640-point k-mesh for the density of states, spin-polarised): 27 s on 16 vCPUs (Intel Xeon).", "r²SCAN+SOC single point with density of states, 2 runs (12 atoms, 80 k-points, 640-point k-mesh for the density of states): 1.8 min each on 16 vCPUs (Intel Xeon).", "r²SCAN+SOC single point with density of states (12 atoms, 80 k-points, 640-point k-mesh for the density of states): 5.6 min on 32 vCPUs (AMD EPYC).", "Together these used 9.6 vCPU-hours."]}}